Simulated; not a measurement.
{"material": "amorphous Al₀.₈Ti₀.₂O₁.₆ on GaN", "family": "amorphous insulators on GaN and silicon carbide", "design": {"channel": "GaN", "host": "Al", "guest": "Ti", "share": 0.2, "nitrogen": 0}, "what": "band alignment of amorphous Al₀.₈Ti₀.₂O₁.₆ on GaN(0001)", "method": "The line-up is the mean of 10 stacks in r²SCAN, and the insulator's edges are the median of 6 vibrating cells in dielectric-dependent PBE0. All were quenched with the learned potential PET-MAD. The channel's edges are HSE06's, with spin–orbit coupling. The code is our DFT code, but for the channel's lattice and spin–orbit shift and the permittivity, which are VASP's. The interfaces are abrupt, with no interlayer. A stack has a gap if r²SCAN gives it over 0.3 eV at its one k-point. The others are averaged in, and the barriers are unsound if they are the majority. VASP is version 6.6.1, in our patched build r9 for the channel, and our patched build r10 for the permittivity. Stacks and cells of the glass are tested by their structures, with limits of our own, and those that fail are left out of the means. A stack fails if no chain of bonds leads through its insulator, if it holds a molecule of N₂, or if it partly crystallised. A cell of the glass fails for either of the last two reasons, and also counts as partly crystallised if neighbouring cations' bond-order vectors q₆ overlap by over 0.5 on average. One with a bond between two anions is also run in r²SCAN on 2×2×2 k-points, and fails unless it has a gap of at least 0.5 eV there. Any that fail several tests are counted under only one. The method's own check against measurements was made without these tests. PET-MAD gives forces in two ways, as the gradient of its energy and by a quicker direct prediction, which needn't agree with it. The glass alone was quenched with the gradient. The stacks, and the glasses in the method's own check against measurements, were quenched with the direct forces. On average, the middles of the stacks' films are 92% as dense as the glass. The optical permittivity is from r²SCAN in VASP.", "check_against_measurements": {"summary": "Barriers for holes were compared with 18 photoemission values from three groups, mostly of simple oxides on GaN. A change of insulator within one group's values was 0.63 eV off, against 1.03 eV for predicting no change, but among the metal oxides alone it was hardly better than predicting no change. Barriers for electrons failed the same check (1.6 eV off, no better than no change), and oxynitrides, the interface's own dipole and the other properties are unchecked.", "properties": {"barrier for holes": {"bar": "missed, with an error in a change of 0.63 eV, where 0.5 was allowed and predicting no change gives 1.03", "least_change_taken_as_resolved": "0.65 eV"}}, "failed": {"barrier for electrons": "an error in a change of 1.63 eV, against a bar of 0.50 and 1.60 for predicting no change"}}, "known_limit": "Against 12 measured cases on GaN and SiC, ten of this method's conduction edges were within about 0.8 eV, as often high as low. MgO's was about 3 eV too low, and that of an oxide of Al and Ti 1.5 eV too high. So a change in the barrier for electrons between insulators was no better than predicting none.", "caveats": ["By our own rule, a cell is partly crystallised if its cations' strongest Bragg peak is over half a perfect crystal's. Glassy ones have 0.15 to 0.4 of it, and some lie between.", "The hybrid's gaps of these glasses can miss those of real films by about 2 eV either way. Silica's is 9.9 eV against a measured 8.9 (Afanas'ev and Stesmans, 2000), and MgO's barriers on GaN are 2.3 eV for holes and 0.1 for electrons, against a measured 1.2 and 2.8 (Supardan and colleagues, 2019)."], "why_null": "On GaN, this method put the conduction edge about 3 eV too low for MgO, and 1.5 eV too high for an oxide of Al and Ti, so it gives no barrier for electrons for insulators like those.", "against_photoemission": "This very pair wasn't compared. In the check's Al₀.₆₄Ti₀.₃₆O₁.₆₈ on GaN, the insulator's conduction edge over the channel's valence edge is 1.55 eV above one group's measured value, and the barrier for holes is 0.66 eV above one group's measured value. This design may miss by another amount.", "percent_of_stacks_with_a_gap": 100.0, "channel_gap_ev": 3.154, "values": {"electron_barrier_ev": null, "hole_barrier_ev": 1.408, "insulator_gap_ev": 6.561, "density_g_cm3": 3.134, "optical_permittivity": 3.111}, "standard_errors_of_sampling": {"electron_barrier_ev": null, "hole_barrier_ev": 0.145, "insulator_gap_ev": 0.189, "density_g_cm3": 0.041, "optical_permittivity": 0.051}, "tests_of_the_structures": {"stacks": {"calculated": 10, "passed": 10}, "cells_of_the_glass": {"calculated": 6, "passed": 6}}, "definitions": "The barrier for holes is the channel's valence edge less the insulator's, and that for electrons is the insulator's conduction edge less the channel's. By our own rule, the glass's valence edge passes over one filled level for every 20 anions, which in oxides usually puts it 0.2 to 0.7 eV under the highest, and with nitrogen can put it further. Its conduction edge passes over up to as many empty levels that are spread over fewer than ten atoms.", "run_times": ["r²SCAN and HSE06 on the channel's crystal in our DFT code (4 atoms): 11 s on 16 vCPUs (Intel Xeon).", "melt and quench of the insulator on the channel with PET-MAD, 10 runs (307 atoms): 902 to 2,682 s each on 16 vCPUs (AMD EPYC, Intel Xeon).", "r²SCAN relaxation of the stack in our DFT code, 10 runs (397 atoms): 417 to 800 s each on 16 vCPUs (AMD EPYC, Intel Xeon).", "melt, quench and vibrations of the glass with PET-MAD, on its energy's gradient, 6 runs (117 atoms): 2,584 to 2,956 s each on 4 vCPUs (Intel Xeon).", "r²SCAN relaxation of the glass in our DFT code, 6 runs (117 atoms): 108 to 408 s each on 16 vCPUs (AMD EPYC, Intel Xeon).", "levels of the glass in our DFT code, once with HSE06 and twice with dielectric-dependent PBE0, 6 runs (117 atoms): 160 to 321 s each on 16 vCPUs (AMD EPYC, Intel Xeon)."]}